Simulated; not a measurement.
{"formula": "Li2ZnSnSe4", "space_group": "Pc", "property": "large polarons", "method": {"name": "r²SCAN, by Fröhlich's model and Feynman's solution of it, from the band masses, the Born charges and the vibrations at Γ", "program": "dft", "known_error": "In our tests on six simple semiconductors and halides, the electrons' coupling lay within 20% of the value that follows from measurements in five (listed by Devreese, arXiv:cond-mat/0004497) and was half of it in CuCl (whose measured phonon we took from memory), and holes, edges of d or f bands and compounds of Pb, Bi or Po weren't tested."}, "notes": ["Spin–orbit coupling is left out. Where an edge is made of the levels of Sn or Se, other than s levels, it can change that carrier's mass severalfold, and the other values change with the mass.", "Masses are in electron masses, at the polar phonons' energy from each band edge, and α is the Fröhlich coupling. The model leaves out short-range forces, which can trap a carrier whatever its α.", "The remaining notes are on the crystal's structure and ground state.", "The gap in r²SCAN is typically 20 to 30% too narrow, by our tests."], "structure": {"cell": {"a": 6.732, "b": 7.068, "c": 10.738, "beta": 128.78}, "sites": [["Li", "2a", 0, 0.1598, 0], ["Li", "2a", 0.2534, 0.335, 0.755], ["Zn", "2a", 0.7475, 0.3249, 0.2509], ["Sn", "2a", 0.4995, 0.1729, 0.5028], ["Se", "2a", 0.1166, 0.1822, 0.4982], ["Se", "2a", 0.382, 0.3277, 0.2515], ["Se", "2a", 0.6275, 0.1673, 0.0086], ["Se", "2a", 0.8689, 0.3455, 0.7507]], "relaxed_in": "r²SCAN", "starting_structure": "a measured one from the Crystallography Open Database"}, "values": {"electron_frohlich_coupling": 0.729, "electron_polaron_binding_meV": 24, "electron_polaron_mass_m_e": 0.38, "hole_frohlich_coupling": 1.24, "hole_polaron_binding_meV": 41, "hole_polaron_mass_m_e": 1.2, "mean_longitudinal_polar_phonon_meV": 32}, "ground_state": {"method": "r²SCAN", "program": "dft", "energy_above_hull_meV_per_atom": 0, "magnetic_order": "none"}, "notes_on_the_results": {"notes": ["ε∞ is 5.39 and ε₀ is 8.03, and 1/ε∞ − 1/ε₀, as a mean over directions, is 0.0609. The longitudinal polar modes that screen most lie between 12 and 45 meV. One mean stands for them only roughly.", "Electrons, at Γ: the conductivity mass is 0.33, and α uses ⟨√m⟩² = 0.32. Summed over the polar modes, α is 0.73, and with a mean phonon of 32 meV the length √(ħ/2mω) is 19.2 Å. The polaron is bound by 23.6 meV, and its mass is 0.38.", "Holes, at Γ: the conductivity mass is 0.88, and α uses ⟨√m⟩² = 0.96. Summed over the polar modes, α is 1.24, and with a mean phonon of 33 meV the length √(ħ/2mω) is 11.1 Å. The polaron is bound by 41.2 meV, and its mass is 1.2. With the band's anisotropy, the coupling adds to the polaron's mass, to first order, as α = 1.69 would in a round band. By direction and band, the masses run from about 0.24 to 2.2 or more, so one mass stands for them only roughly.", "Each band within 0.12 eV of an edge is calculated out to 0.4 Å⁻¹ from it, and interpolated smoothly between the calculated directions. The conductivity mass is from the carriers' mean squared speed in those bands, by Boltzmann's weights. Their kT is set to two fifths of the phonons' energy, so that a parabolic band's current would be carried at that energy.", "For the coupling and the range of masses, a band is taken as a parabola in each direction, which understates α and the polaron's mass where it flattens further out. Where it doesn't reach the phonons' energy, the parabola is fitted where it comes nearest to that, and is rough. In the coupling, a split-off band counts by its Boltzmann factor at 300 K, or is left out if it's over 0.04 eV away and flat in some direction. A polaron's mass is the conductivity mass times the factor that Feynman's whole solution gives for the ellipsoid that best fits its band."]}, "run_times": {"this_property": ["r²SCAN DFPT Γ-point phonons, permittivity and Born charges with their ground state (16 atoms, 36 k-points, further k-points of its own for the field's response): 2.0 min on 16 vCPUs (AMD EPYC).", "r²SCAN single point with band energies (16 atoms, 36 k-points, bands at 105 k-points): 68 s on 16 vCPUs (Intel Xeon).", "r²SCAN single point with band energies (16 atoms, 36 k-points, bands at 12 k-points): 73 s on 4 vCPUs (Intel Xeon).", "Together these used 56 vCPU-minutes."]}}